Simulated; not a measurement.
{"formula": "Ca2NiZn2P3", "space_group": "P6_3/mmc", "property": "magnetic ground state among collinear orders", "method": {"name": "r²SCAN", "program": "dft", "known_error": "On metals of V to Ni other than oxides and halides in our tests, it told rightly whether a magnet has a net moment or is an antiferromagnet in 82 of 96, made strong magnets' net moments 14% too large on average, and gave moments to 13 of 22 that have no magnetic order. Its competing phases and elements may have used any of our builds. Put on one zero, their energies agreed within 0.13 meV per atom in nine of ten, but about one magnetic run in fifty ended in another state."}, "notes": ["The moments are spins alone, and a site's is that within a sphere whose radius is about 0.4 of its atom's shortest bond.", "A label such as P1 counts that element's sites, in the structure's order.", "Moments that are too large can reverse the polarisation's sign, as they do in iron.", "In our tests r²SCAN made most magnetic metals' net moments too large, a few by over half. A weak moment can be several times too large, and even a large one may not be real."], "caution": "Some of these results are doubtful; see the notes after them.", "values": {"magnetic_order": "ferromagnetic", "kind_of_order_is_decided_in_this_method": false, "net_moment_μB_per_formula_unit": 0.32, "magnetisation_T": 0.025, "site_moments_μB": {"Ni": 0.25, "P1": 0.03}, "spin_polarisation_at_fermi_level_percent": -55, "list_of_orders": [{"order": "spins opposed in all of the Ni–Ni pairs at 11.21 Å", "energy_meV_per_magnetic_atom": -0.1}, {"order": "spins opposed in half of the Ni–Ni pairs at 11.21 Å", "energy_meV_per_magnetic_atom": -0.1}, {"order": "parallel spins", "energy_meV_per_magnetic_atom": 0}, {"order": "no moments", "energy_meV_per_magnetic_atom": 11.7}]}, "structure": {"cell": {"a": 3.939, "c": 21.951}, "sites": [["Ca", "4e", 0, 0, 0.157], ["Ni", "2c", "1/3", "2/3", 0.25], ["Zn", "4f", "1/3", "2/3", 0.5411], ["P", "2d", "1/3", "2/3", 0.75], ["P", "4f", "1/3", "2/3", 0.0741]], "relaxed_in": "r²SCAN", "starting_structure": "a calculated one, made by putting other elements into a structure from the Materials Project or the Crystallography Open Database and relaxing it with the learned potential PET-OMat"}, "ground_state": {"method": "r²SCAN", "program": "dft", "energy_above_hull_meV_per_atom": 31}, "notes_on_the_results": {"notes": ["By their coarse meshes of k-points, the list's energies can be several meV off.", "The polarisation is averaged over about 0.1 eV, and is negative since it favours the minority spin.", "The magnetic order is undecided, since the lowest states are too close to rank with confidence. One of them has opposed spins and no net moment, and the values are for another. DFT often gives a metal weak moments that the real one lacks, so this one's may not be real.", "This is the lowest state found from eight collinear starts. The list's distances and energies, per Ni, are from rougher runs with fewer k-points, on the structure relaxed from parallel spins. With the full k-points, and relaxed only where that promised a gain, the best other state lies within 0.1 meV per Ni of it."]}}